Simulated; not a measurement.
{"formula": "Na2HfReO6", "space_group": "I4/m", "property": "plasma frequency and Fermi velocity", "method": {"name": "r²SCAN", "program": "The DFT code and BoltzTraP2 26.3.1", "known_error": "In our tests on 28 metals, its plasma frequencies missed the measured ones by 13% in the median and were mostly too high, most of all in the magnets Fe and FeSn, at 1.7 and 2.6 times the measured."}, "notes": ["BoltzTraP2 interpolated the bands from 242 irreducible k-points. The sums over the Fermi surface are at 300 K, without spin–orbit coupling. The plasma frequency is Drude's, unscreened. All electrons are taken to have one mean free path λ, which isn't calculated. Correlations that make electrons heavier are left out.", "These are the figures of the magnetic order that is given, and can change much with that order.", "The remaining notes are on the crystal's structure and ground state.", "Without a U, r²SCAN can turn an insulating oxide or halide with moments into a metal.", "r²SCAN can give a metal moments that are too large, or that the real one lacks, and can choose the wrong order."], "structure": {"cell": {"a": 5.492, "c": 7.916}, "sites": [["Na", "4d", 0, 0.5, 0.25], ["Hf", "2a", 0, 0, 0], ["Re", "2b", 0, 0, 0.5], ["O", "4e", 0, 0, 0.2599], ["O", "8h", 0.2113, 0.3104, 0]], "relaxed_in": "r²SCAN", "starting_structure": "a calculated one from the Open Quantum Materials Database"}, "values": {"plasma_frequency_eV": 3.37, "rms_fermi_velocity_1e5_m_per_s": 4.64, "resistivity_times_mean_free_path_1e-16_ohm_m2": 20.2, "lowest_plasma_frequency_eV": 3.3, "highest_plasma_frequency_eV": 3.51, "resistivity_times_mean_free_path_along_best_axis_1e-16_ohm_m2": 18.8, "resistivity_times_mean_free_path_along_worst_axis_1e-16_ohm_m2": 21.0, "spin_polarisation_of_current_percent": 15}, "ground_state": {"method": "r²SCAN", "program": "dft", "energy_above_hull_meV_per_atom": 37, "magnetic_order": "ferromagnetic"}, "notes_on_the_results": {"notes": ["The plasma frequency is 3.30 eV in the ab plane and 3.51 along c, with a root mean square of 3.37.", "The resistivity times λ is 21.0 × 10⁻¹⁶ Ω m² in the ab plane and 18.8 along c, with a harmonic mean of 20.2.", "The mean plasma frequency is 2.56 eV for the majority spin and 2.19 eV for the minority spin, which add in squares. In these sums the two spins have 0.14 and 0.10 states per eV and atom, with root-mean-square velocities of 4.67 and 4.60 × 10⁵ m/s. With one relaxation time, the current's spin polarisation is 15%, in favour of the majority spin.", "The remaining notes are on the crystal's structure and ground state.", "Spin–orbit coupling takes the ground state's largest spin moment from 0.18 to 0.07 μB."]}, "run_times": {"this_property": ["r²SCAN single point with band energies, 3 runs (10 atoms, 9×9×9 k-mesh, spin-polarised): from 9 s (bands at 87 k-points) to 28 s (bands at 242 k-points) on 16 vCPUs, summing to 49 s.", "BoltzTraP2, band interpolation and Boltzmann transport, 2 runs (10 atoms, 6 bands): 3 s (87 irreducible k-points) and 4 s (242 irreducible k-points) on 4 vCPUs (AMD EPYC).", "Together these used 14 vCPU-minutes."]}}